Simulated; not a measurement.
{"formula": "KCa4(BO3)3", "space_group": "Ama2", "property": "point defect", "of": {"defect": "interstitial O"}, "method": {"name": "r²SCAN supercell at one k-point, searched from several starting structures in PBEsol, corrected for its size, and set against HSE06's band edges", "program": "VASP 6.6.1, with our DFT code for the band edges and the permittivity, and pydefect 0.10.1 for the correction"}, "notes": ["Charges from 0 to −2 were calculated, in a supercell of 102 atoms whose images lie 10.6 Å apart. There, at one mean-value k-point, away from Γ, VASP relaxed nine defect structures with PBEsol, and then, with r²SCAN, the best at each charge that the defect held. A relaxation stops, often at its first step in the second functional, once it is predicted to gain under 4 meV more in the first or 8 meV in the second, and that gain is counted. One that runs out of steps may have up to 50 meV left. The size correction (after Kumagai and Oba) uses a static permittivity of 9 to 25 by axis.", "The remaining notes are on the crystal's structure and ground state.", "The gap in r²SCAN is typically 20 to 30% too narrow, by our tests."], "values": {"host_band_gap_eV": 6.49, "stable_charges": [0, -2], "further_charges_may_be_stable": true, "transition_levels": [{"charges": "0/-2", "above_valence_band_eV": 2.42, "below_conduction_band_eV": 4.07}], "formation_energy_with_fermi_level_at_valence_band_top_eV": {"0": 2.33, "-1": 4.79, "-2": 7.16}, "formation_energy_with_fermi_level_in_mid_gap_eV": 0.67, "growth_for_these_energies": {"favours_the_defect": "most", "chemical_potentials_from_elements_at_0_K_eV": {"O": -1.1}, "in_equilibrium_with": ["O₂ gas at 1000 K and 1 bar"]}, "opposite_growth": {"chemical_potentials_from_elements_at_0_K_eV": {"O": -4.96}, "in_equilibrium_with": ["elemental K", "solid CaB₆ from the Materials Project", "solid CaO from the Materials Project"], "adds_to_formation_energy_eV": 3.86}, "capture_of_a_carrier": {"charge_before": 0, "captures": "electron", "zero_phonon_line_eV": 4.02, "relaxation_energy_eV": 4.49, "mean_phonon_energy_meV": null, "huang_rhys_factor": null, "classical_barrier_to_nonradiative_capture_eV": null, "emission_peak_if_radiative_eV": null, "emission_width_at_300_K_eV": null}}, "structure": {"cell": {"a": 10.602, "b": 11.477, "c": 6.508}, "sites": [["K", "4b", 0.25, 0.0812, 0.0005], ["Ca", "4a", 0, 0, 0.469], ["Ca", "4b", 0.25, 0.3468, 0.2413], ["Ca", "8c", 0.0288, 0.2866, 0.6102], ["B", "4a", 0, 0, 0.8963], ["B", "4b", 0.25, 0.1211, 0.4438], ["B", "4b", 0.25, 0.3267, 0.8184], ["O", "4a", 0, 0, 0.1063], ["O", "4b", 0.25, 0.0342, 0.586], ["O", "4b", 0.25, 0.3523, 0.6134], ["O", "8c", 0.0264, 0.3983, 0.2909], ["O", "8c", 0.1376, 0.1657, 0.3636], ["O", "8c", 0.1379, 0.3087, 0.924]], "relaxed_in": "r²SCAN", "starting_structure": "a measured one from the Crystallography Open Database"}, "ground_state": {"method": "r²SCAN", "program": "our DFT code", "energy_above_hull_meV_per_atom": 0, "magnetic_order": "none"}, "notes_on_the_results": {"notes": ["Aligned by the mean electrostatic potential, HSE06's valence-band top lies 0.81 eV below r²SCAN's, and its conduction-band bottom 0.26 eV above r²SCAN's, whose gap is 5.42 eV with the supercell's settings. Unless it is said below, a deep level stays put while those edges move, so its depth changes by that edge's shift.", "The level (0/−2) takes more than one electron at once, but there the charge −1 lies 0.05 eV higher, so near that a negative U isn't shown.", "At a charge of −2, it has 2 B at 1.51 Å. At a charge of 0, it has 1 B at 1.42 Å and 1 O at 1.44 Å, and 2 O atoms have moved 0.6 to 0.7 Å away from it.", "From its element at 0 K, whatever else that would form, it costs 1.10 eV less.", "At a charge of 0 the defect can capture an electron from the conduction-band bottom, which frees 4.02 eV. The atoms then rearrange, by 13.5 amu^½ Å in mass-weighted distance, and give 4.49 eV to phonons, which is more than that, so it gives off no light. Of that relaxation, 0.36 eV is the correction for the cell's size, mostly for the ions' polarisation beyond it. The motion and its forces are only those within the cell. An atom moves by 1.5 Å or more, so that distance is too long if a like site lies nearer. By the forces that set off that motion, the phonons' mean energy is 36 meV, and so the Huang–Rhys factor is 124. The two states' parabolas cross 0.01 eV up, which is the classical barrier to capture without light. Any error in HSE06's gap passes into these energies. This capture is at the level (0/−1), 2.46 eV above the valence-band top and 4.02 eV below the conduction-band bottom. That isn't among the levels above, since the state at a charge of −1 misses being stable by 0.05 eV where it comes nearest. In that state, with one unpaired electron and 79% of the atoms' spin on two O, it has 2 B at 1.52 to 1.63 Å. One pair of parabolas doesn't describe so long a move, so the phonons' energy, the Huang–Rhys factor and the barrier can't be trusted. The electron is taken from its band's edge, though by this method it first traps itself in this crystal, by 0.70 eV, which would lower the zero-phonon line by as much. In our tests in GaN, this method's emission peaks were 0.15 to 0.9 eV too low.", "No run was made at a positive charge, since the search stops where PBEsol shows no level of the defect's own for more holes, so such a state isn't ruled out.", "O₂ is taken as no richer than at 1000 K and 1 bar, and all else is at 0 K. With the Fermi level less than 2.91 eV below the conduction-band bottom its energy is below zero, so it would form until it had pushed the Fermi level back.", "Each charge's spin was chosen at a k-point that splits degenerate levels, and in PBEsol unless another came close there, so a higher one may be the true one. Only its likeliest places were calculated, so a lower one may have been missed. Only the nearest neighbours are listed, so longer bonds may be left out. HSE06 often makes so wide a gap too narrow, by a few tenths of an eV or, in the widest, by over 2 eV, so levels may lie further from one edge or both than is given, and one just inside the true gap may be missed. The edges' error also passes into the formation energies of charged states, and of those with a shallow or localised carrier."], "on_the_method": {"known_error": "This sort of defect wasn't checked systematically, but donors' levels deeper than 0.1 eV were 0.4 eV from measured ones on average, and anion vacancies' 0.6 eV; formation energies were 0.5 eV off for Schottky and Frenkel pairs, nearly all in halides, and a like calculation of neutral oxygen vacancies was 0.8 eV off."}}, "run_times": {"this_property": ["Our DFT code, r²SCAN single point (34 atoms, 24 k-points): 20 s on 4 vCPUs (AMD EPYC).", "Our DFT code, HSE06 single point with band energies (34 atoms, 18 k-points, bands at 3 k-points): 2.5 min on 16 vCPUs (AMD EPYC).", "Our DFT code, r²SCAN single point with band energies (34 atoms, 75 k-points, bands at 4 k-points): 12 s on 16 vCPUs (AMD EPYC).", "Our DFT code, r²SCAN DFPT Γ-point phonons, permittivity and Born charges with their ground state (34 atoms, 24 k-points, further k-points of its own for the field's response): 1.7 min on 16 vCPUs (AMD EPYC).", "pydefect, finite-size charge corrections, 8 runs: 2 to 3 s each on 4 vCPUs, summing to 20 s.", "Its runs, timed or not, include those on the perfect crystal, and any on an element, but not those behind its hull of competing phases."]}}